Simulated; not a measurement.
{"fragment": "Ru(CH2CHCHCH2)", "formula": "RuC4H6", "covered_by": "O*, 12 in the cell, or 11.8 a nm²", "face": "Ru(0001)", "about": "Part of a network of reactions for the thermal atomic layer deposition of Ru on itself. The slab was cut from the crystal at rev-vdW-DF2's lattice (a = 2.711, c = 4.276 Å), and is 6.4 Å thick, with its lowest 50% of atoms held. In rev-vdW-DF2's tests of this slab with Cl, CO and an adatom, a finer k-mesh than the energies' moved an energy of adsorption by up to 0.01 eV (0.5%), a wider cell (where the site was the same) by 0.01 eV (0.6%), and more held layers by 0.07 eV (3.3%), where the percentages are of those energies' mean size.", "method": "Plane-wave PAW DFT in our DFT code. rev-vdW-DF2 made the structures and vibrations, from starts that learned potentials proposed, and r²SCAN+rVV10, optB88-vdW and RPBE are single points on those structures. optB88-vdW is close kin to rev-vdW-DF2, so their agreement shows little. RPBE has no dispersion, so it binds large fragments too weakly, to the slab and to each other. A star marks what is adsorbed. Energies are electronic, with no zero-point energy unless they say so. PET-MAD ran with D3 dispersion. The slab is Ru64, with its lowest 32 atoms held, in a cell of 1.02 nm² by 25 Å, with a dipole correction. Its k-mesh is 2×2 shifted for structures and 3×3 shifted for energies, which are extrapolated from a Gaussian smearing of 0.2 eV. Each energy had a search for lower electronic states. rev-vdW-DF2's also tested for a magnet, and the other methods have spin only where it found one. In a bond or a structure the slab's atoms are marked (s) and the layer's (l), and z is from the slab's highest atom under the layer alone. Atoms count as bonded within 1.22 times the sum of their covalent radii plus 0.1 Å, and hollows of different stacking aren't told apart. Wavenumbers are with the slab held still, so by the reduced mass the stretch of a bond to one of its atoms is too low, by up to about half where that atom is much the lighter. The layer is held still too, so the stretch of a heavy atom's bond to one of its light atoms can be several times too low. The layer's copies are spectators, and whatever the equation names is added to them. Every structure has that same count, which stay whole on the slab but are arranged anew, and its energy is taken against the layer alone, as its own search arranged it, which needn't be the lowest way. What is added can squeeze the spectators into the rest of a small cell, which can cost more than on a wide face at this coverage. Only a metal atom that is added, bare or in a complex, may bond to spectators, and not if one of its ligands is their like. Any other bond to one counts as another species, and so as another step. Whether such a layer would form, or last at a process's temperature, isn't tested here.", "the_layer_alone_in_rev-vdW-DF2": {"copies_by_their_bonds": {"O to 3 Ru": 12}}, "known_errors": ["Against 9 binding energies of H, O and small molecules on Ru, Rh and Ir, derived from measurements, the mean absolute error was 0.33 eV (29% of the mean size) in rev-vdW-DF2, 0.49 (43%) in r²SCAN+rVV10, 0.33 (29%) in optB88-vdW and 0.29 (25%) in RPBE. In rev-vdW-DF2, all of them were too strong. RPBE's error is mostly that of NH₃ and two alkanes, which it binds too weakly or not at all. In rev-vdW-DF2, 7 differences between them of over 0.2 eV (0.61 on average) were 25% off, and 100% had the right sign. So rev-vdW-DF2 missed our pass mark (0.2 eV and 25%, with differences under 50% off and 85% right in sign). Trends between faces are barely tested. No measured case had a halogen, a precursor or a large ligand, or was on Mo or a compound.", "In all 26 whole reactions that were checked against tabulated enthalpies (of metal halides, carbonyls and RuO₄), all four methods put the way from the gaseous precursor to the film too far uphill, by a mean 1.6 to 1.9 eV a molecule (47% to 57% of the mean size). Their spread doesn't show this error, and how it's shared among the steps is unknown.", "That check is of clean faces. Among spectators only two values were checked, water's binding among O on Ru and CO's barrier to burning among O on Rh (with 0.44 of a layer, against the measured 0.5), and the mean absolute error was 0.18 eV (20% of the mean size) in rev-vdW-DF2, 0.33 (37%) in r²SCAN+rVV10, 0.18 (21%) in optB88-vdW and 0.27 (30%) in RPBE. These are too few for a pass.", "A lower arrangement may exist. A fragment that is no step's reactant has seldom had such a start.", "Of 161 random states and tops on covered faces, a search twice as long from another seed found one lower by over 0.1 eV for 29 (18%), by 1.12 eV at most, and only a higher one for 25. It found one for 1 of the 2 that had none.", "In 14 random cases with no spin in the narrower cells, VASP's r²SCAN+rVV10 gave the saddles' heights over their two ends within 0.008 eV of this program's on average (1.0% of their mean size), and 0.04 eV at worst."], "search": "The learned potential PET-MAD relaxed 56 starts, and then 48 changes to the lowest. Some were set aside, as two spectators came within bonding distance (1 start). Another learned potential relaxed the lowest again. DFT relaxed 5 of the proposed structures.", "reaction": "Ru(solid) + 4 CH4(g) → Ru(CH2CHCHCH2)* + 5 H2(g)", "its_energy_eV": {"covered": {"rev-vdW-DF2": 4.63, "r²SCAN+rVV10": 4.87, "optB88-vdW": 4.46, "RPBE": 5.94, "range": "1.48 eV, 30% of their mean size (0.41 eV without RPBE)", "signs": "agree"}, "clean": {"rev-vdW-DF2": 3.79, "r²SCAN+rVV10": 3.99, "optB88-vdW": 3.83, "RPBE": 5.17}}, "rise_from_the_clean_face_eV": {"rev-vdW-DF2": 0.84, "r²SCAN+rVV10": 0.87, "optB88-vdW": 0.63, "RPBE": 0.77, "range": "0.24 eV, 31% of their mean size (0.24 eV without RPBE)", "signs": "agree"}, "in_rev-vdW-DF2": {"bonded": "Ru to 4 Ru; Ru to a spectator's O", "bonded_on_the_clean_face": "Ru to 3 Ru; C to 3 Ru", "bonds_to_the_slab_Å": {"Ru1–Ru(s)": [2.5, 2.69, 3.05, 3.06]}, "own_bonds_Å": {"Ru1–C2": 2.13, "Ru1–C5": 2.19, "C2–C5": 1.43, "Ru1–C7": 2.17, "C5–C7": 1.42, "Ru1–C9": 2.13, "C7–C9": 1.43}, "bader_charge_e": 0.68, "bader_charges_e": {"Ru1": 0.62, "C2": -0.12, "C5": -0.07, "C7": -0.07, "C9": -0.13}, "work_function_eV": {"the_layer_alone": 6.48, "with_it": 5.12}, "wavenumbers_cm-1": "61 77 104 133 151 183 287 382 395 446 455 614 720 731 889 912 922 952 979 1035 1045 1162 1209 1367 1427 1454 1457 2999 3005 3068 3077 3100 3117", "to_the_nearest_spectators_Å": ["Ru1–O(l) 2.02", "H8–O(l) 2.27", "H6–O(l) 2.82"], "structure_Å": "Ru1 0.00 0.00 2.04; C2 0.09 1.51 3.55; H3 -0.10 2.55 3.29; H4 -0.59 1.10 4.30; C5 1.41 1.01 3.39; H6 2.20 1.65 3.01; C7 1.64 -0.40 3.42; H8 2.60 -0.78 3.06; C9 0.55 -1.29 3.65; H10 0.70 -2.35 3.43; H11 -0.20 -1.08 4.42; Ru(s) -0.16 -2.25 -0.02; Ru(s) -1.56 0.07 -0.14; Ru(s) -0.21 2.28 0.02; Ru(s) 1.18 0.03 -0.15; O(l) -1.39 -1.28 1.34; O(l) 3.76 -1.46 1.23; O(l) 3.83 3.11 1.21"}, "run_times": ["a search for a fragment's layers with the learned potential PET-MAD (82 atoms): 707 s on 16 vCPUs (AMD EPYC).", "anneals by molecular dynamics, and relaxations with a learned potential, and not DFT (76 atoms): 113 s on one shared H100.", "relaxations with a learned potential, and not DFT, 2 runs (76 to 87 atoms): 1 s each on one shared H100.", "rev-vdW-DF2 relaxation of a slab in our DFT code, 9 runs (76 to 87 atoms): 34 to 609 s each on 16 vCPUs (AMD EPYC, Intel Xeon).", "rev-vdW-DF2 single point on a slab in our DFT code, with a search for lower electronic states, 5 runs (76 to 87 atoms): 18 to 924 s each on 16 vCPUs (AMD EPYC, Intel Xeon).", "a search for a fragment's poses with the learned potential PET-MAD (75 atoms): 792 s on 16 vCPUs (AMD EPYC).", "a search for a fragment's poses among spectators with the learned potential PET-MAD (87 atoms): 242 s on 16 vCPUs (AMD EPYC).", "r²SCAN+rVV10 single point on a slab in our DFT code, with a search for lower electronic states, 2 runs (76 to 87 atoms): 155 to 190 s each on 16 vCPUs (AMD EPYC).", "optB88-vdW single point on a slab in our DFT code, with a search for lower electronic states, 2 runs (76 to 87 atoms): 57 to 82 s each on 16 vCPUs (AMD EPYC, Intel Xeon).", "RPBE single point on a slab in our DFT code, with a search for lower electronic states, 2 runs (76 to 87 atoms): 37 to 47 s each on 16 vCPUs (AMD EPYC).", "rev-vdW-DF2 force constants of an adsorbate by finite differences in our DFT code, 2 runs (87 atoms): 637 to 1,699 s each on 16 vCPUs (AMD EPYC, Intel Xeon)."]}